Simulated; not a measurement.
{"series": "Core levels after adsorption of AlMe3 on AlN(0001)", "what_changes": "how the surface is ended", "about": "These values are gathered from the members' own records, and the series may have further members that aren't given here. A pair of members is compared in the methods that have both. The methods disagree on it if two put it in opposite orders, each by more than any stated margin, and it's otherwise too close to tell if one is within that margin. Signs are counted likewise. A percentage is null where the mean size is within the margin. Agreement between methods doesn't show that they're right.", "quantities": [{"quantity": "Al 2p3/2 binding energy from the clean face's vacuum level, in eV", "methods_and_checks": ["Plane-wave PAW DFT in VASP 6.6.1, as the difference of total energies with and without a core hole, corrected on a surface for the hole's periodic images. Each functional takes the same structure, which r²SCAN+rVV10 in our DFT code relaxed, mostly from a learned potential's proposal. Each element's binding energies are tied to one measured line, so the functionals' agreement on their size shows little, and it's their changes between members that test them. The runs have a frozen core, and on our test molecules r²SCAN's 2p shifts of Al, Si, P and S were on average 6 to 7% larger than all-electron PySCF's, by up to 0.6 eV, and some metals' were off by as large a share or more. A small shift whose initial- and final-state parts nearly cancel can be off by a larger one. A member with unlike atoms of an element gives the sort that its note names. Unless the quantity names an element, that atom can be of another element from one member to the next, as the one that binds comes first. Outside metals each face has its own zero, its vacuum level, so a change of binding energy between faces includes that of their potentials, and spectra wouldn't show it as it stands. Members can differ in their site and coverage, and their own records have the known errors."], "members": [{"member": "AlN(0001), with three F for every four top Al atoms", "note": "2p3/2 of Al in AlMe3, bonded to 3 C, and to F of the surface; its own record has a doubt; its sort is unchecked against measurements", "r²SCAN": 80.8, "HSE06": 80.82, "PBEsol": 80.61}, {"member": "AlN(0001), with NH₂ on three in four of the top Al atoms and NH₃ on the rest", "note": "2p3/2 of Al in AlMe3, bonded to 3 C, and to N of the surface; its own record has a doubt; its sort is unchecked against measurements", "r²SCAN": 76.28, "HSE06": 76.21, "PBEsol": 76.22}], "agreement": {"margin": 0.1, "all methods": {"on_each_member's_sign": {"agree": 2, "disagree": 0}, "on_each_pair's_order": {"agree": 1, "disagree": 0}}, "HSE06 against r²SCAN": {"on_each_member's_sign": {"agree": 2, "disagree": 0}, "on_each_pair's_order": {"agree": 1, "disagree": 0}, "mean_difference": -0.025, "mean_absolute_difference_as_percent_of_the_mean_size": 0.1, "mean_absolute_difference_in_changes_between_members_as_percent_of_their_mean_size": 2.0}, "PBEsol against r²SCAN": {"on_each_member's_sign": {"agree": 2, "disagree": 0}, "on_each_pair's_order": {"agree": 1, "disagree": 0}, "mean_difference": -0.125, "mean_absolute_difference_as_percent_of_the_mean_size": 0.2, "mean_absolute_difference_in_changes_between_members_as_percent_of_their_mean_size": 2.9}}}, {"quantity": "shift from free AlMe3's Al bonded to 3 C, in eV", "methods_and_checks": ["Plane-wave PAW DFT in VASP 6.6.1, as the difference of total energies with and without a core hole, corrected on a surface for the hole's periodic images. Each functional takes the same structure, which r²SCAN+rVV10 in our DFT code relaxed, mostly from a learned potential's proposal. Each element's binding energies are tied to one measured line, so the functionals' agreement on their size shows little, and it's their changes between members that test them. The runs have a frozen core, and on our test molecules r²SCAN's 2p shifts of Al, Si, P and S were on average 6 to 7% larger than all-electron PySCF's, by up to 0.6 eV, and some metals' were off by as large a share or more. A small shift whose initial- and final-state parts nearly cancel can be off by a larger one. A member with unlike atoms of an element gives the sort that its note names. Unless the quantity names an element, that atom can be of another element from one member to the next, as the one that binds comes first. Outside metals each face has its own zero, its vacuum level, so a change of binding energy between faces includes that of their potentials, and spectra wouldn't show it as it stands. Members can differ in their site and coverage, and their own records have the known errors."], "members": [{"member": "AlN(0001), with three F for every four top Al atoms", "note": "2p3/2 of Al in AlMe3, bonded to 3 C, and to F of the surface; counted from free AlMe3's Al bonded to 3 C; its own record has a doubt; its sort is unchecked against measurements", "r²SCAN": 1.46, "HSE06": 1.52, "PBEsol": 1.29}, {"member": "AlN(0001), with NH₂ on three in four of the top Al atoms and NH₃ on the rest", "note": "2p3/2 of Al in AlMe3, bonded to 3 C, and to N of the surface; counted from free AlMe3's Al bonded to 3 C; its own record has a doubt; its sort is unchecked against measurements", "r²SCAN": -3.06, "HSE06": -3.09, "PBEsol": -3.1}], "agreement": {"margin": 0.1, "all methods": {"on_each_member's_sign": {"agree": 2, "disagree": 0}, "on_each_pair's_order": {"agree": 1, "disagree": 0}}, "HSE06 against r²SCAN": {"on_each_member's_sign": {"agree": 2, "disagree": 0}, "on_each_pair's_order": {"agree": 1, "disagree": 0}, "mean_difference": 0.015, "mean_absolute_difference_as_percent_of_the_mean_size": 2.0, "mean_absolute_difference_in_changes_between_members_as_percent_of_their_mean_size": 2.0}, "PBEsol against r²SCAN": {"on_each_member's_sign": {"agree": 2, "disagree": 0}, "on_each_pair's_order": {"agree": 1, "disagree": 0}, "mean_difference": -0.105, "mean_absolute_difference_as_percent_of_the_mean_size": 4.6, "mean_absolute_difference_in_changes_between_members_as_percent_of_their_mean_size": 2.9}}}, {"quantity": "C 1s binding energy from the clean face's vacuum level, in eV", "methods_and_checks": ["Plane-wave PAW DFT in VASP 6.6.1, as the difference of total energies with and without a core hole, corrected on a surface for the hole's periodic images. Each functional takes the same structure, which r²SCAN+rVV10 in our DFT code relaxed, mostly from a learned potential's proposal. Each element's binding energies are tied to one measured line, so the functionals' agreement on their size shows little, and it's their changes between members that test them. The runs have a frozen core, and on our test molecules r²SCAN's 2p shifts of Al, Si, P and S were on average 6 to 7% larger than all-electron PySCF's, by up to 0.6 eV, and some metals' were off by as large a share or more. A small shift whose initial- and final-state parts nearly cancel can be off by a larger one. A member with unlike atoms of an element gives the sort that its note names. Unless the quantity names an element, that atom can be of another element from one member to the next, as the one that binds comes first. Outside metals each face has its own zero, its vacuum level, so a change of binding energy between faces includes that of their potentials, and spectra wouldn't show it as it stands. Members can differ in their site and coverage, and their own records have the known errors."], "members": [{"member": "AlN(0001), with three F for every four top Al atoms", "note": "1s of C in AlMe3, bonded to 3 H and Al, and to Al of the surface; its own record has a doubt; its sort is unchecked against measurements", "r²SCAN": 290.08, "HSE06": 290.15, "PBEsol": 290.15}, {"member": "AlN(0001), with NH₂ on three in four of the top Al atoms and NH₃ on the rest", "note": "1s of C in AlMe3, bonded to 3 H and Al; its own record has a doubt; its sort is unchecked against measurements", "r²SCAN": 287.02, "HSE06": 287.03, "PBEsol": 287.12}], "agreement": {"margin": 0.1, "all methods": {"on_each_member's_sign": {"agree": 2, "disagree": 0}, "on_each_pair's_order": {"agree": 1, "disagree": 0}}, "HSE06 against r²SCAN": {"on_each_member's_sign": {"agree": 2, "disagree": 0}, "on_each_pair's_order": {"agree": 1, "disagree": 0}, "mean_difference": 0.04, "mean_absolute_difference_as_percent_of_the_mean_size": 0.0, "mean_absolute_difference_in_changes_between_members_as_percent_of_their_mean_size": 2.0}, "PBEsol against r²SCAN": {"on_each_member's_sign": {"agree": 2, "disagree": 0}, "on_each_pair's_order": {"agree": 1, "disagree": 0}, "mean_difference": 0.085, "mean_absolute_difference_as_percent_of_the_mean_size": 0.0, "mean_absolute_difference_in_changes_between_members_as_percent_of_their_mean_size": 1.0}}}, {"quantity": "shift from free AlMe3's C bonded to 3 H and Al, in eV", "methods_and_checks": ["Plane-wave PAW DFT in VASP 6.6.1, as the difference of total energies with and without a core hole, corrected on a surface for the hole's periodic images. Each functional takes the same structure, which r²SCAN+rVV10 in our DFT code relaxed, mostly from a learned potential's proposal. Each element's binding energies are tied to one measured line, so the functionals' agreement on their size shows little, and it's their changes between members that test them. The runs have a frozen core, and on our test molecules r²SCAN's 2p shifts of Al, Si, P and S were on average 6 to 7% larger than all-electron PySCF's, by up to 0.6 eV, and some metals' were off by as large a share or more. A small shift whose initial- and final-state parts nearly cancel can be off by a larger one. A member with unlike atoms of an element gives the sort that its note names. Unless the quantity names an element, that atom can be of another element from one member to the next, as the one that binds comes first. Outside metals each face has its own zero, its vacuum level, so a change of binding energy between faces includes that of their potentials, and spectra wouldn't show it as it stands. Members can differ in their site and coverage, and their own records have the known errors."], "members": [{"member": "AlN(0001), with three F for every four top Al atoms", "note": "1s of C in AlMe3, bonded to 3 H and Al, and to Al of the surface; counted from free AlMe3's C bonded to 3 H and Al; its own record has a doubt; its sort is unchecked against measurements", "r²SCAN": 0.62, "HSE06": 0.67, "PBEsol": 0.61}, {"member": "AlN(0001), with NH₂ on three in four of the top Al atoms and NH₃ on the rest", "note": "1s of C in AlMe3, bonded to 3 H and Al; counted from free AlMe3's C bonded to 3 H and Al; its own record has a doubt; its sort is unchecked against measurements", "r²SCAN": -2.44, "HSE06": -2.45, "PBEsol": -2.42}], "agreement": {"margin": 0.1, "all methods": {"on_each_member's_sign": {"agree": 2, "disagree": 0}, "on_each_pair's_order": {"agree": 1, "disagree": 0}}, "HSE06 against r²SCAN": {"on_each_member's_sign": {"agree": 2, "disagree": 0}, "on_each_pair's_order": {"agree": 1, "disagree": 0}, "mean_difference": 0.02, "mean_absolute_difference_as_percent_of_the_mean_size": 2.0, "mean_absolute_difference_in_changes_between_members_as_percent_of_their_mean_size": 2.0}, "PBEsol against r²SCAN": {"on_each_member's_sign": {"agree": 2, "disagree": 0}, "on_each_pair's_order": {"agree": 1, "disagree": 0}, "mean_difference": 0.005, "mean_absolute_difference_as_percent_of_the_mean_size": 1.0, "mean_absolute_difference_in_changes_between_members_as_percent_of_their_mean_size": 1.0}}}, {"quantity": "shift from the substrate's own line, of a surface atom that the species has changed, in eV", "methods_and_checks": ["Plane-wave PAW DFT in VASP 6.6.1, as the difference of total energies with and without a core hole, corrected on a surface for the hole's periodic images. Each functional takes the same structure, which r²SCAN+rVV10 in our DFT code relaxed, mostly from a learned potential's proposal. Each element's binding energies are tied to one measured line, so the functionals' agreement on their size shows little, and it's their changes between members that test them. The runs have a frozen core, and on our test molecules r²SCAN's 2p shifts of Al, Si, P and S were on average 6 to 7% larger than all-electron PySCF's, by up to 0.6 eV, and some metals' were off by as large a share or more. A small shift whose initial- and final-state parts nearly cancel can be off by a larger one. A member with unlike atoms of an element gives the sort that its note names. Unless the quantity names an element, that atom can be of another element from one member to the next, as the one that binds comes first. Outside metals each face has its own zero, its vacuum level, so a change of binding energy between faces includes that of their potentials, and spectra wouldn't show it as it stands. Members can differ in their site and coverage, and their own records have the known errors."], "members": [{"member": "AlN(0001), with three F for every four top Al atoms", "note": "2p3/2 of surface Al bonded to 3 N, and to C of the species; its own record has a doubt; its sort is unchecked against measurements. Its polar slab has a field that, by a PBEsol test of one ending, lowers the top's lines against the substrate's own by roughly 0.55 eV, which can be most of a shift.", "r²SCAN": -0.14, "HSE06": -0.14, "PBEsol": -0.14}, {"member": "AlN(0001), with NH₂ on three in four of the top Al atoms and NH₃ on the rest", "note": "1s of surface N bonded to 2 H and Al, and to Al of the species; its own record has a doubt; its sort is unchecked against measurements. Its polar slab has a field that, by a PBEsol test of one ending, lowers the top's lines against the substrate's own by roughly 0.55 eV, which can be most of a shift.", "r²SCAN": 1.26, "HSE06": 1.21, "PBEsol": 1.11}], "agreement": {"margin": 0.1, "all methods": {"on_each_member's_sign": {"agree": 2, "disagree": 0}, "on_each_pair's_order": {"agree": 1, "disagree": 0}}, "HSE06 against r²SCAN": {"on_each_member's_sign": {"agree": 2, "disagree": 0}, "on_each_pair's_order": {"agree": 1, "disagree": 0}, "mean_difference": -0.025, "mean_absolute_difference_as_percent_of_the_mean_size": 3.6, "mean_absolute_difference_in_changes_between_members_as_percent_of_their_mean_size": 3.6}, "PBEsol against r²SCAN": {"on_each_member's_sign": {"agree": 2, "disagree": 0}, "on_each_pair's_order": {"agree": 1, "disagree": 0}, "mean_difference": -0.075, "mean_absolute_difference_as_percent_of_the_mean_size": 10.7, "mean_absolute_difference_in_changes_between_members_as_percent_of_their_mean_size": 10.7}}}]}